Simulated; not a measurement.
{"title": "C₂H₄(g) → C₂H₄*, at a bare Si atom on otherwise H-covered 4H-SiC(11-20)", "sort": "addition to dangling bonds", "process": "epitaxy on 4H-SiC from the vapour, or its doping, pretreatment or contamination", "equation": "C₂H₄(g) → C₂H₄*", "surface": "H-covered 4H-SiC(11-20): the unreconstructed a-plane. Each dangling bond bears H, except at the reacting site. The site is two bonded surface atoms (Si and C), of which the first bears nothing and the second H. The step takes place at the first of those two atoms. What it costs to uncover a site isn't counted. In the equation, * marks a group on the surface.", "molecules": ["ethylene"], "series": [{"series": "addition to dangling bonds, as the face changes (reaction: C₂H₄(g) → C₂H₄*; crystal: 4H-SiC; cover of the other sites: H; other atom's group: H)", "what_changes": "the face", "here": "(11-20), at a bare Si atom"}, {"series": "addition to dangling bonds, as the reaction changes (crystal: 4H-SiC; face: (11-20); cover of the other sites: H; other atom's group: H; at a bare Si atom)", "what_changes": "the reaction", "here": "C₂H₄(g) → C₂H₄*"}], "method": {"slab": "The slab has 5 atomic layers, and was built at the bulk's r²SCAN+rVV10 lattice constants. Its lowest layer is held, as is the underside's ending of H. The top's reconstruction and cover were chosen, and weren't tested against others. For this record DFT relaxed all but the 32 held atoms of the slab's 111 (Si₄₀C₄₀H₃₁), in a periodic cell of 10.65 by 10.07 Å at 90° (1.07 nm²) that is 25 Å high.", "dft": "Plane-wave PAW DFT in our DFT code, with a cutoff of 510 eV (around which the plane waves fade out), a 2×2 mesh of k-points shifted from Γ by 0.5 and 0.5 of a step, Gaussian smearing of 0.02 eV and a dipole correction. Each gas is one molecule in a box, at the same cutoff. Structures were converged on r²SCAN+rVV10's own forces, to 0.03 eV/Å unless a doubt says otherwise, by our optimiser, in which a learned potential only chooses the next point. Each energy is then a single point with a search for lower electronic states, magnetic ones included. The values in HSE06-D3(BJ), rev-vdW-DF2, RPBE and ωB97M-V are such single points on r²SCAN+rVV10's structures, and not those methods' own minima or saddles. RPBE has no dispersion term, so can put a state that dispersion binds, as it does a large adsorbed molecule, far too high.", "search": "Paths were searched with the potential PET-MAD (PET-MAD-S 1.6, learned from r²SCAN without spin), with D3(BJ) added. From 1 choice of reacting atoms it relaxed 80 poses with the bonds half made, tried to climb from 13 of them to saddles, and drove the bonds from 10 other starts, and found 10 paths, repeats included. One of the lowest paths was then tried in DFT. A lower path, or another reaction altogether, may exist. Any barrier between the gas and the path's start wasn't searched for in DFT.", "clusters": "A value “on a cluster” is the slab's in ωB97M-V, plus the named method's less ωB97M-V's on C5H13Si, which is cut from each structure around the reacting atoms, with H on its 7 cut bonds. A gas is its own cluster. Those runs are our DFT code's, all-electron and scalar-relativistic, with the functionals in x2c-TZVPPall with added diffuse functions, and with no counterpoise correction. CCSD(T) is on restricted Hartree–Fock orbitals, with a frozen core and frozen natural orbitals, in x2c-TZVPPall, and MP2 adds the step to x2c-QZVPPall with diffuse functions, without extrapolating. Whatever the cluster leaves out, such as most of a molecule's binding by dispersion, stays the hybrid's. As a test of the cut, the change from r²SCAN+rVV10 to ωB97M-V in the reaction energy differs by 0.06 eV between cluster and slab, or 6% of that value.", "zero_point_terms": "They are harmonic, from the vibrations of 13 atoms at and around the reacting bonds, with all the others held. Each is for r²SCAN+rVV10's own states, and needn't suit a method whose value is between others.", "warnings": "The optimiser's points go through the program's interface for dynamics, which can warn of a trajectory's energy whenever the search jumps to an unrelated structure. A real change of electronic state at a given structure shows against its single point, and is then listed as a doubt."}, "known_errors": ["This sort of step missed our check against measurements. Against the measured activation energy of acetylene's sticking on Si(001), with zero-point terms added and the lowest of our mechanisms, r²SCAN+rVV10 was 0.50 eV too low (311% of its size). On the same structures the error was 0.48 eV (302%) in HSE06-D3(BJ), 0.41 eV (255%) in rev-vdW-DF2, 0.01 eV (6%) in RPBE. An apparent activation energy of sticking is only a rough measure of the saddle's energy from the gas.", "In 94 random steps of this kind, a second search with two to four times the tries found a path more than 0.1 eV lower, or one with no barrier, in 6, where barriers averaged 1.0 eV. Six slower ones hadn't ended, and neither search can find a mechanism that wasn't among its routes.", "On our structures, mostly of non-metals, VASP's single points repeated 133 of r²SCAN+rVV10's barriers to 0.008 eV on average (1% of their mean size), and 159 reaction energies to 0.012 eV (1%). A finer k-mesh moved such values by under 0.01 eV on average (under 1%), and by 0.17 eV at most.", "Energies are electronic ones, extrapolated to no smearing, with no zero-point, thermal or entropy terms and no spin–orbit coupling. They hold for this slab and coverage, and the slab's size wasn't varied for this case."], "reacting_bonds": {"site_and_mechanism": "one C atom bonds to the bare site", "bonds_to_form": ["C112–Si9"]}, "outcome": "No barrier was found along this path. DFT followed it downhill to the reacted state. It starts 0.17 eV below the reactants apart, with the gas's nearest atom 2.5 Å from one of the surface's.", "values": [{"quantity": "barrier from the path's start to its end", "definition": "No saddle was found, in r²SCAN+rVV10. The other methods didn't test that.", "eV": {"r²SCAN+rVV10": 0.0}}, {"quantity": "reaction energy", "definition": "The energy of the path's end less that of the reactants apart. It's negative where the step releases energy. The product is the minimum in which this path ends, and may not be the lowest.", "eV": {"r²SCAN+rVV10": -1.09, "CCSD(T) on a cluster": -1.0, "HSE06-D3(BJ)": -1.17, "rev-vdW-DF2": -0.85, "RPBE": -0.25, "ωB97M-V": -1.11}, "agreement": "The slab's 4 methods with dispersion agree on the sign, and span 0.32 eV, or 29% of r²SCAN+rVV10's value. RPBE, without dispersion, has the same sign as r²SCAN+rVV10.", "zero_point_term_to_add_eV": {"r²SCAN+rVV10": 0.03}}], "states": {"about": "All of these are r²SCAN+rVV10's, unless a key names another method. An atom's number is its place in the cell, and a bonded neighbour is any atom within about 1.3 times the sum of the covalent radii, which at a saddle can be a mere contact. Energies count from the surface before the step, with any arriving gas far away. Stiff vibrations are the harmonic ones above 1300 cm⁻¹, of the atoms around the reacting bonds alone. Atoms' moments are Hirshfeld's. A slab's gap and edges are those of the whole thin slab at its k-points, surface states and underside included, so they aren't the material's own. Those points omit Γ, so they can overstate even the slab's gap, and serve only to compare states. Where a molecule has no bound empty level, its LUMO is a state of its box. The dipole is the whole cell's, and is positive where its positive end is on top.", "in_order": [{"state": "the surface before the step", "is": "a minimum", "stiff_vibrations_per_cm": [3029, 3034], "bonded_neighbours_Å": {"Si9": "C8 1.87, C11 1.88, C23 1.88"}, "bader_charges_e": {"Si9": 2.15}, "moments_muB": {"cell": 1.0, "Si9": 0.6}, "gap_eV": {"r²SCAN+rVV10": 1.9, "HSE06-D3(BJ)": 2.34}, "band_edges_from_the_vacuum_eV": {"r²SCAN+rVV10": {"highest_filled": -4.56, "lowest_empty": -2.66}, "HSE06-D3(BJ)": {"highest_filled": -4.84, "lowest_empty": -2.5}}, "dipole_e_Å": -0.01}, {"state": "the arriving gas", "is": "a molecule of C₂H₄", "stiff_vibrations_per_cm": [1384, 1472, 1683, 3119, 3139, 3196, 3226], "bonded_neighbours_Å": {"C112": "H114 1.08, H115 1.08, C113 1.32"}, "bader_charges_e": {"C112": -0.03}, "homo_lumo_gap_eV": {"r²SCAN+rVV10": 6.24, "HSE06-D3(BJ)": 7.1}}, {"state": "the path's start", "is": "no minimum, but the point from which DFT's free relaxation began, as the potential's search placed it", "energy_eV": -0.17, "lengths_Å": {"C112–Si9": 3.43}}, {"state": "the path's end", "is": "a minimum", "energy_eV": -1.09, "lengths_Å": {"C112–Si9": 1.93}, "stiff_vibrations_per_cm": [1429, 1463, 3017, 3018, 3029, 3095, 3140, 3240], "bonded_neighbours_Å": {"Si9": "C8 1.87, C11 1.87, C23 1.90, C112 1.93", "C112": "H114 1.09, H115 1.09, C113 1.47, Si9 1.93"}, "bader_charges_e": {"Si9": 2.86, "C112": -0.63, "sum over the atoms from the gas": -0.68}, "moments_muB": {"cell": 1.0, "C113": 0.66}, "gap_eV": {"r²SCAN+rVV10": 2.62, "HSE06-D3(BJ)": 3.24}, "dipole_e_Å": 0.01}]}, "structures": {"about": "Positions in Å of the reacting groups and the atoms that hold them, with the vacuum along +z. The slab is periodic in its plane, so two bonded atoms may be printed a cell apart. The minima and saddles are r²SCAN+rVV10's.", "the path's start": "C8 6.19 4.38 13.32; Si9 4.44 5.05 13.33; C11 4.45 6.93 13.32; C23 3.55 4.40 11.80; C112 3.46 4.62 16.59; C113 4.54 4.41 17.32; H114 2.90 3.81 16.15; H115 3.07 5.62 16.42; H116 5.10 5.23 17.77; H117 4.92 3.41 17.50", "the path's end": "C8 6.20 4.39 13.31; Si9 4.46 5.07 13.39; C11 4.47 6.94 13.31; C23 3.55 4.41 11.85; C112 3.79 4.72 15.16; C113 4.82 5.14 16.12; H114 3.51 3.68 15.31; H115 2.89 5.33 15.27; H116 4.95 6.18 16.38; H117 5.57 4.44 16.47"}, "run_times": ["relaxations with the learned potential PET-MAD and D3(BJ) (111 atoms): 22 s on 8 vCPUs (Intel Xeon).", "search for the step's paths with the learned potential PET-MAD and D3(BJ) (117 atoms): 595 s on 16 vCPUs (Intel Xeon).", "r²SCAN+rVV10 relaxation in our DFT code, with the learned potential PET-MAD choosing the steps (111 atoms): 110 s on 16 vCPUs (AMD EPYC).", "r²SCAN+rVV10 single point in our DFT code, with a search for lower electronic states, 3 runs (111 to 117 atoms): 77 to 92 s each on 16 vCPUs (AMD EPYC).", "r²SCAN+rVV10 relaxation of a molecule in our DFT code, with the learned potential PET-MAD choosing the steps (6 atoms): 15 s on 8 vCPUs (AMD EPYC).", "r²SCAN+rVV10 single point of a molecule in our DFT code, with a search for lower electronic states (6 atoms): 28 s on 8 vCPUs (AMD EPYC).", "r²SCAN+rVV10 search for saddles and their ends in our DFT code, with the learned potential PET-MAD choosing the steps (117 atoms): 245 s on 16 vCPUs (AMD EPYC).", "rev-vdW-DF2 single point of a molecule in our DFT code, with a search for lower electronic states (6 atoms): 9 s on 8 vCPUs (AMD EPYC).", "RPBE single point of a molecule in our DFT code, with a search for lower electronic states (6 atoms): 5 s on 8 vCPUs (AMD EPYC).", "HSE06-D3(BJ) single point of a molecule in our DFT code, with a search for lower electronic states (6 atoms): 13 s on 8 vCPUs (AMD EPYC).", "ωB97M-V single point of a molecule in our DFT code, with a search for lower electronic states (6 atoms): 30 s on 8 vCPUs (AMD EPYC).", "rev-vdW-DF2 single point in our DFT code, with a search for lower electronic states, 2 runs (111 to 117 atoms): 49 to 51 s each on 16 vCPUs (AMD EPYC).", "RPBE single point in our DFT code, with a search for lower electronic states, 2 runs (111 to 117 atoms): 37 to 43 s each on 16 vCPUs (AMD EPYC).", "HSE06-D3(BJ) single point in our DFT code, with a search for lower electronic states, 2 runs (111 to 117 atoms): 16 to 21 s each on one H200.", "ωB97M-V single point in our DFT code, with a search for lower electronic states, 2 runs (111 to 117 atoms): 41 to 46 s each on one H200.", "r²SCAN+rVV10 force constants by finite differences in our DFT code, 2 runs (111 to 117 atoms): 462 to 834 s each on 16 vCPUs (AMD EPYC).", "r²SCAN+rVV10 force constants by finite differences in our DFT code (6 atoms): 66 s on 8 vCPUs (AMD EPYC).", "single points of a molecule or a capped cluster in HSE06-D3(BJ), ωB97M-V, r²SCAN+rVV10, in a triple-zeta basis, in our DFT code, 3 runs (6 to 19 atoms): 3 to 9 s each on 8 vCPUs (AMD EPYC).", "CCSD(T) of a molecule or a capped cluster in a triple-zeta basis, with MP2 in a quadruple-zeta one, in our DFT code, 2 runs (6 to 13 atoms): 5 to 87 s each on 8 vCPUs (AMD EPYC).", "CCSD(T) of a molecule or a capped cluster in a triple-zeta basis, with MP2 in a quadruple-zeta one, in our DFT code (19 atoms): 87 s on 16 vCPUs (AMD EPYC)."]}